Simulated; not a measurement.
{"formula": "KSrScSi2O7", "space_group": "P2_1/c", "property": "orbital make-up of the electronic states", "method": {"name": "r²SCAN, with Löwdin's projections of the states", "program": "our DFT code", "known_error": "In our tests on 61 crystals, our DFT code and VASP agreed within 0.05 eV on a centre and 1 point on a share nine times in ten, but another choice of orbitals often changes a share by 10 to 60% of itself, and typically moves a centre by 0.1 eV, or by 0.3 for an early metal's d and 0.7 for a metal's p."}, "notes": ["Our DFT code projects the states on free atoms' orbitals, made orthogonal by Löwdin's method, and our own script averages over energy, so counts and shares are approximate.", "A shell's centre is the mean energy of the middle 80% of its filled states, over all its element's atoms, and its marks are the means around their 10% and 90% points. Its count includes its share of the bonds, so a formally empty shell has one too.", "What a shell has below the lowest energy that is counted, as in the 2s bands of N, O and F, is left out, so its count can be short.", "Energies are from the valence-band top, and states are counted down to −12 eV, or −17 for K 3p. A shell may have gaps between its marks, so its centre is a mean and needn't be a level. Weight in a distant band can pull a mark far out, and the centre too.", "The shares of the highest filled and the lowest empty state are means over any states that are degenerate with them. Those within 0.3 eV can differ, since a flatter band nearby can outweigh that state.", "The rest of the states lies in shells that aren't named, such as most elements' outer s, or in no orbital, as between the atoms. At the lowest empty state it is so large that the named shells are a poor description. Most metals' empty p shells aren't projected on, so their neighbours' counts and shares take in part of that weight.", "The empty d shell of Sr is projected on for the shares, and not for the counts.", "The d shells of Sr and Sc are wide enough to take in part of the neighbours' states, so their weight in the filled states can be too high.", "The remaining notes are on the crystal's structure and ground state.", "The gap in r²SCAN is typically 20 to 30% too narrow, by our tests."], "values": {"filled_shells": {"K 3p": {"electrons_per_atom": 6.0, "centre_eV": -11.42, "lower_mark_eV": -11.5, "upper_mark_eV": -11.3}, "Sc 3d": {"electrons_per_atom": 1.2, "centre_eV": -2.64, "lower_mark_eV": -4.7, "upper_mark_eV": -0.9}, "Si 3p": {"electrons_per_atom": 0.9, "centre_eV": -3.73, "lower_mark_eV": -5.5, "upper_mark_eV": -1.7}, "O 2p": {"electrons_per_atom": 5.2, "centre_eV": -2.1, "lower_mark_eV": -4.8, "upper_mark_eV": -0.4}}, "shares_within_0.3_eV_of_the_valence_band_top_percent": {"O 2p": 97, "Sr 4d": 1, "Sc 3d": 1, "the rest": 2}, "shares_within_0.3_eV_of_the_conduction_band_bottom_percent": {"Sc 3d": 85, "O 2p": 6, "Sr 4d": 2, "Si 3p": 2, "the rest": 5}, "shares_of_the_highest_filled_state_percent": {"O 2p": 98, "the rest": 1}, "shares_of_the_lowest_empty_state_percent": {"Sc 3d": 33, "O 2p": 3, "Sr 4d": 2, "Si 3p": 1, "the rest": 61}}, "structure": {"cell": {"a": 9.448, "b": 5.482, "c": 13.693, "beta": 117.5}, "sites": [["K", "4e", 0.0091, 0.2323, 0.1397], ["Sr", "4e", 0.4713, 0.2297, 0.3258], ["Sc", "4e", 0.266, 0.2356, 0.5238], ["Si", "4e", 0.1677, 0.7424, 0.1431], ["Si", "4e", 0.3309, 0.7216, 0.3834], ["O", "4e", 0.0207, 0.2328, 0.4403], ["O", "4e", 0.1754, 0.7004, 0.7649], ["O", "4e", 0.2629, 0.011, 0.6527], ["O", "4e", 0.2637, 0.5344, 0.622], ["O", "4e", 0.3078, 0.0598, 0.9102], ["O", "4e", 0.3275, 0.5904, 0.9724], ["O", "4e", 0.4843, 0.7482, 0.3602]], "relaxed_in": "r²SCAN", "starting_structure": "a measured one from the Crystallography Open Database"}, "ground_state": {"method": "r²SCAN", "program": "our DFT code", "energy_above_hull_meV_per_atom": 0, "magnetic_order": "none"}, "notes_on_the_results": {"notes": ["The highest energy at which K 3p holds most of the states is −11.30 eV, and the next band begins 4.30 eV above that."]}, "run_times": {"this_property": ["Our DFT code, r²SCAN single point with density of states, 2 runs (48 atoms, 45 k-points, 300-point k-mesh for the density of states): 1.9 to 2.1 min each on 16 vCPUs (AMD EPYC).", "Of these, the runs added for the analysis of the shells (methods run: r²SCAN) used 31 vCPU-minutes.", "Of these, the runs added for the analysis of the band edges (methods run: r²SCAN) used 33 vCPU-minutes.", "A calculation may also rest on runs that weren't added for it."]}}